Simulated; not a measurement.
{"formula": "AgBiP2Se6", "space_group": "R-3", "property": "relaxed structure and ground state", "method": {"name": "vdW-DF2", "program": "VASP 6.6.1", "in_general": "The crystal is relaxed with density functional theory in VASP, a plane-wave PAW code, using vdW-DF2, a nonlocal van der Waals functional, with spin. DFT starts from a learned potential's guess (PET-MAD or PET-OMat) where that lies near the starting structure, and from the starting structure too where the guess goes far. A few collinear magnetic orders are tried wherever a moment survives, and the relaxation keeps the starting symmetry unless such an order lowers it. All this is at 0 K, for perfectly ordered crystals, without zero-point energy, spin–orbit coupling or a Hubbard U. VASP gives the energies, forces and stresses, and our own optimiser moves the atoms and the cell, with the stress corrected for the finite cutoff.", "caveats": ["Spin–orbit coupling, which is left out, may narrow or close this gap. In our tests on 266 insulators with bismuth, pooled over methods from PBE and r²SCAN to hybrids and G₀W₀, it took 0.45 eV off the gap in the median, and up to 1.7."]}, "structure": {"cell": {"a": 6.975, "c": 41.614}, "sites": [["Ag", "6c", 0, 0, 0.096], ["Bi", "6c", 0, 0, 0.4119], ["P", "6c", 0, 0, 0.2223], ["P", "6c", 0, 0, 0.2792], ["Se", "18f", -0.0043, 0.3702, 0.6276], ["Se", "18f", 0.0116, 0.6407, 0.8715]], "relaxed_in": "vdW-DF2", "starting_structure": "a measured one from the Crystallography Open Database", "before_relaxation": {"space_group": "R-3", "cell": {"a": 6.652, "c": 39.615}, "sites": [["Ag", "6c", 0, 0, 0.0944], ["Bi", "6c", 0, 0, 0.412], ["P", "6c", 0, 0, 0.2221], ["P", "6c", 0, 0, 0.279], ["Se", "18f", 0.0012, 0.3761, 0.6278], ["Se", "18f", 0.0098, 0.6437, 0.8712]]}}, "values": {"volume_Å3_per_atom": 29.23, "density_g_per_cm3": 4.84, "formation_energy_eV_per_atom": -0.152, "band_gap_eV": 0.89, "least_direct_gap_eV": 0.94, "magnetic_order": "none"}, "measured": ["Measured at an unlisted temperature: a = 6.652 Å and c = 39.615 Å (Gave et al., Inorganic Chemistry, 2005; COD 4327327). The relaxed volume is 15.5% larger. In the measured cell, the relaxed fractional coordinates put every atom within 0.07 Å of its measured place."], "notes_on_the_results": {"notes": ["Relaxed AgBiP₂Se₆: space group R-3, 20 atoms in the primitive cell, 29.23 Å³ per atom, 4.84 g/cm³", "Neighbours: Ag has 6 Se (3 at 2.88 and 3 at 3.25 Å) [AgSe₆ octahedron, uneven bonds, angles 73 to 100°]. Bi has 6 Se (3 at 3.07 and 3 at 3.09 Å) [BiSe₆ octahedron, angles 80 to 96°]. P1 has 3 Se at 2.28 Å and 1 P at 2.37 Å. P2 has 3 Se at 2.27 Å and 1 P at 2.37 Å. Se1 has 1 P at 2.27 Å, 1 Bi at 3.07 Å and 1 Ag at 3.25 Å. Se2 has 1 P at 2.28 Å, 1 Ag at 2.88 Å and 1 Bi at 3.09 Å.", "The strongest bonds, judged by their lengths, form layers, and the shortest contact between those is Se–Se at 3.91 Å.", "DFT ends in this structure both from the starting structure and from a learned potential's guess.", "Formation energy: −0.152 eV per atom, from fcc Ag (space group Fm-3m), rhombohedral Bi (space group R-3m), black P (space group Cmce; measured enthalpies usually start from red P or else from white P, which lies higher) and trigonal Se (space group P3_121).", "Magnetism: no moments survive from a start with parallel spins.", "Band gap (vdW-DF2): 0.89 eV, indirect, from a point near k = (0.21, 0.18, 0.17) to Γ. The least direct gap is 0.94 eV, at Γ. Spin–orbit coupling, which is left out, may narrow or close this gap. In our tests on 266 insulators with bismuth, pooled over methods from PBE and r²SCAN to hybrids and G₀W₀, it took 0.45 eV off the gap in the median, and up to 1.7. Here k is in the reciprocal axes of the conventional cell."]}, "run_times": {"this_calculation": ["VASP, vdW-DF2 single point, 4 runs (20 atoms): from 60 s (16 k-points, spin-polarised, light settings) to 3.7 min (128 k-points) on 32 vCPUs, summing to 10 min.", "The learned potential PET-OMat, finite-difference Hessian to precondition DFT's relaxation, 4 runs (20 atoms): 9 to 13 s each on 4 vCPUs (AMD EPYC), summing to 46 s.", "VASP, vdW-DF2 relaxation, 4 runs (20 atoms): from 3.1 min (16 k-points, 4 steps) to 8.5 min (25 k-points, 8 steps) on 32 vCPUs (AMD EPYC), summing to 21 min.", "VASP, vdW-DF2 single point with band energies (20 atoms, 49 k-points, bands at 89 k-points): 6.6 min on 32 vCPUs (AMD EPYC).", "Together these used 20 vCPU-hours."]}}